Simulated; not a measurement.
{"formula": "Rb2Al2O(BO3)2", "space_group": "P2_1/c", "property": "Bader charges", "method": {"name": "r²SCAN, with Bader's analysis of the density", "program": "our DFT code", "known_error": "In our tests on over 100 crystals, our DFT code's and VASP's mean charges of an element differed by 0.01 e in the median, and by about 0.3 e at most, in perchlorates, where our DFT code's match a calculation with all the electrons."}, "notes": ["A Bader charge is not an oxidation state: in a salt it's usually smaller, and in an alloy it also counts how the atoms share the space.", "Our own script averages the atoms' charges, and gives any maximum of the density on a bond between two like atoms of a non-metal or metalloid to those atoms.", "The remaining notes are on the crystal's structure and ground state.", "The gap in r²SCAN is typically 20 to 30% too narrow, by our tests."], "structure": {"cell": {"a": 8.862, "b": 7.586, "c": 11.869, "beta": 103.67}, "sites": [["Rb", "4e", 0.0329, 0.1407, 0.1255], ["Rb", "4e", 0.454, 0.6322, 0.8529], ["Al", "4e", 0.1858, 0.5819, 0.1347], ["Al", "4e", 0.3427, 0.1242, 0.8787], ["B", "4e", 0.1564, 0.0869, 0.4104], ["B", "4e", 0.3163, 0.615, 0.5625], ["O", "4e", 0.0066, 0.0366, 0.3615], ["O", "4e", 0.1999, 0.6912, 0.6051], ["O", "4e", 0.2323, 0.038, 0.5201], ["O", "4e", 0.2359, 0.1804, 0.3436], ["O", "4e", 0.2799, 0.0339, 0.9966], ["O", "4e", 0.3105, 0.521, 0.2636], ["O", "4e", 0.4613, 0.689, 0.5862]], "relaxed_in": "r²SCAN", "starting_structure": "a measured one from the Crystallography Open Database"}, "values": {"mean_charges_e": {"Rb": 0.88, "Al": 2.58, "B": 2.42, "O": -1.68}, "mean_basin_volumes_Å3": {"Rb": 26.6, "Al": 3.5, "B": 1.7, "O": 18.3}}, "ground_state": {"method": "r²SCAN", "program": "our DFT code", "energy_above_hull_meV_per_atom": 0, "magnetic_order": "none"}, "run_times": {"this_property": ["Our DFT code, r²SCAN single point with Bader charges (52 atoms, 60 k-points): 45 s on 16 vCPUs (AMD EPYC)."]}}